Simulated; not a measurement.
{"formula": "KTlTcCl6", "space_group": "P-31c", "property": "refractive index and optical absorption", "method": {"name": "r²SCAN+rVV10 by independent particles, moved to HSE06's gap, without excitons, local fields, phonons or spin–orbit coupling", "program": "dft", "known_error": "We have no test on magnets, and in our tests on 54 other crystals with direct gaps over 1.2 eV, it missed the refractive index measured below the gap by 3% on average."}, "notes": ["In a magnet one shift for all transitions is crude, and those within an ion's own shell, which colour many such crystals, are missing. With Tl, spin–orbit coupling could lower the edge by anything from almost nothing to about 1.2 eV, and no value from this spectrum is corrected for that. If p, d or f levels of Tl form a band edge, spin–orbit coupling mixes them, which can brighten a weak or forbidden transition, though not one that parity forbids.", "Spin–orbit coupling, which is left out, may change the gap and this spectrum.", "The onsets share the error of HSE06's gap. In our one test on a magnet of a 4d or 5d metal HSE06's gap was about 2 eV wider than the measured one, and in 44 magnetic insulators of 3d metals it missed by 0.7 eV on average.", "Coordinates of k are in the reciprocal axes of the conventional cell.", "The remaining notes are on the crystal's structure and ground state.", "Without a U, the gap in r²SCAN+rVV10 of a compound with moments on an open d shell can be several times too narrow.", "r²SCAN+rVV10 can choose the wrong magnetic order, or give one to a crystal that really has none."], "values": {"refractive_index_at_long_wavelengths": 1.96, "electronic_permittivity": 3.83, "refractive_index_at_589_nm": 2.08, "refractive_index_at_589_nm_by_polarisation": {"across c": 2.08, "along c": 2.07}, "birefringence_at_long_wavelengths": 0.018, "birefringence_at_589_nm": 0.007, "abbe_number": 7.9, "onset_of_direct_absorption_at_1_per_μm_eV": 2.84, "onset_above_band_gap_eV": 0.03, "onset_of_direct_absorption_at_10_per_μm_eV": 2.94, "direct_absorption_at_589_nm_per_μm": 0, "efficiency_of_an_ideal_solar_cell_0.5_μm_thick_by_direct_absorption_percent": 6.4}, "structure": {"cell": {"a": 7.441, "c": 11.177}, "sites": [["K", "2c", "1/3", "2/3", 0.25], ["Tl", "2b", 0, 0, 0], ["Tc", "2d", "2/3", "1/3", 0.25], ["Cl", "12i", 0.0737, 0.4077, 0.6278]], "relaxed_in": "r²SCAN+rVV10", "starting_structure": "a calculated one from the Alexandria database"}, "ground_state": {"method": "r²SCAN+rVV10", "program": "dft", "energy_above_hull_meV_per_atom": 91, "magnetic_order": "antiferromagnetic"}, "notes_on_the_results": {"notes": ["Every transition is moved up by 0.80 eV, which makes the least direct gap 2.84 eV, as in HSE06. The band gap in HSE06 is 2.82 eV, and without phonons nothing is absorbed between the two.", "The transition across r²SCAN+rVV10's least direct gap, at a point near k = (0.33, 0.33, 0.17), is weak: its Kane energy 2|p|²/m is 0.14 eV, as a mean over polarisations (0.21 across c and 0.00 along c). The first transition at that point whose mean Kane energy is 1 eV or more lies 2.53 eV higher. But absorption is strong just above that gap, so the transition across the least direct gap doesn't describe the edge.", "Up to 10 eV, the mean ε₂, smoothed by 0.1 eV, has 7 peaks, of which the lowest in energy and the most prominent are 1.6 at 3.0 eV, 4.1 at 4.3 eV, 3.2 at 5.2 eV and 5.2 at 7.4 eV.", "Sunlight (AM1.5G) offers 3.0 mA/cm² above the band gap of 2.82 eV, of which a film 500 nm thick on a mirror, with no reflection at its front, absorbs 2.8. With only the radiative loss of a perfect absorber with that gap, a film's efficiency would be 6.4%."]}, "run_times": {"this_property": ["HSE06 single point with band energies (18 atoms, 18 k-points, bands at 4 k-points, spin-polarised): 61 s on 16 vCPUs (AMD EPYC).", "r²SCAN+rVV10 single point with independent-particle optics (18 atoms, 81 k-points, 183 bands, k·p interpolation between the k-points, spin-polarised): 45 s on 16 vCPUs (AMD EPYC).", "r²SCAN+rVV10 single point with independent-particle optics (18 atoms, 81 k-points, 1 k-point for the optics, 44 empty bands, spin-polarised): 60 s on 16 vCPUs (Intel Xeon).", "Together these used 44 vCPU-minutes."]}}